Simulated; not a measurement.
{"formula": "Sc4NiCu2Ag", "space_group": "R-3m", "property": "relaxed structure and formation energy", "method": {"name": "r²SCAN", "program": "dft", "known_error": "On alloys and other crystals with few anions or none in our tests, it missed measured formation enthalpies by 0.05 eV per atom and volumes by 1.5% on average. Its competing phases and elements may have used any of our builds. Put on one zero, their energies agreed within 0.13 meV per atom in nine of ten, but about one magnetic run in fifty ended in another state."}, "notes": ["A learned potential took the relaxation's first steps, and DFT finished it. No distortion of lower symmetry was looked for, except any that an order of spins or orbitals brings, so the crystal may be unstable against one.", "The hull is built from a list of measured and predicted phases of these elements, in the same method. Most of those were relaxed by a learned potential and then loosely by DFT, which in a few left the potential's cell as it was.", "In our tests the cohesive energies of 22 transition metals missed by 0.4 eV per atom on average, and a compound carries its elements' errors in proportion.", "The states at the Fermi level are averaged over about 0.1 eV.", "A label such as Sc1 counts that element's sites, in the structure's order.", "The formation energy is relative to hcp Sc (ferromagnetic in r²SCAN, unlike the real metal; the moments lower that metal by about 40 meV per Sc atom), ferromagnetic fcc Ni, fcc Cu and fcc Ag.", "Our list of phases has no other structure of this formula, so none was compared."], "values": {"formation_energy_eV_per_atom": -0.305, "energy_above_hull_meV_per_atom": 13, "cohesive_energy_eV_per_atom": 4.23, "band_gap_eV": 0.0, "states_at_fermi_level_per_eV_per_atom": 0.69, "unenhanced_sommerfeld_coefficient_mJ_per_K2_per_mol_of_atoms": 1.62, "density_g_per_cm3": 5.67, "volume_Å3_per_atom": 17.34, "magnetic_order": "none", "dimensions_of_bonding": 3, "is_polar": false, "nearest_neighbours_Å": {"Sc–Ni": 2.68, "Sc–Cu": 2.76, "Sc–Ag": 2.88}, "neighbours": {"Sc1": "1 Ni at 2.68 Å, 4 Cu (3 at 2.77 and 1 at 2.91 Å), 3 Ag at 2.88 Å and 6 Sc (3 at 3.25 and 3 at 3.43 Å)", "Sc2": "4 Cu (1 at 2.76 and 3 at 2.89 Å), 3 Ni at 2.79 Å, 1 Ag at 2.94 Å and 6 Sc (3 at 3.13 and 3 at 3.25 Å)", "Ni": "8 Sc (2 at 2.68 and 6 at 2.79 Å) [cube]", "Cu": "8 Sc at 2.76 to 2.91 Å and 3 Ag at 3.23 Å", "Ag": "8 Sc (6 at 2.88 and 2 at 2.94 Å) and 6 Cu at 3.23 Å"}, "shortest_distances_of_other_pairs_Å": {"Ni–Cu": 3.29}, "lowest_mixture_of_other_formulas": [{"formula": "ScCu", "space_group": "Pm-3m", "share_of_atoms": 0.375, "formation_energy_eV_per_atom": -0.27, "structure_is_from": "the Materials Project"}, {"formula": "Sc3Ni2Cu", "space_group": "P4/mmm", "share_of_atoms": 0.375, "formation_energy_eV_per_atom": -0.402, "structure_is_from": "Alexandria"}, {"formula": "ScAg", "space_group": "Pm-3m", "share_of_atoms": 0.25, "formation_energy_eV_per_atom": -0.266, "structure_is_from": "the Materials Project"}], "energy_above_that_mixture_meV_per_atom": 13}, "structure": {"cell": {"a": 4.614, "c": 22.567}, "sites": [["Sc", "6c", 0, 0, 0.1187], ["Sc", "6c", 0, 0, 0.3698], ["Ni", "3a", 0, 0, 0], ["Cu", "6c", 0, 0, 0.2476], ["Ag", "3b", 0, 0, 0.5]], "relaxed_in": "r²SCAN", "before_relaxation": {"source": "a calculated one from the Alexandria database", "space_group": "R-3m", "cell": {"a": 4.642, "c": 22.781}, "sites": [["Sc", "6c", 0, 0, 0.1187], ["Sc", "6c", 0, 0, 0.3699], ["Ni", "3a", 0, 0, 0], ["Cu", "6c", 0, 0, 0.2474], ["Ag", "3b", 0, 0, 0.5]]}}, "notes_on_the_results": {"notes": ["No lower state came from starting with parallel or opposed spins."]}, "run_times": {"relaxation_and_ground_state": ["The learned potential PET-OMat, first guess at the structure, which DFT may not use (8 atoms): 10 s on 4 vCPUs (AMD EPYC).", "r²SCAN single point, 7 runs: from 10 s (8 atoms, 64 k-points, spin-polarised) to 28 s (16 atoms, 128 k-points, spin-polarised, light settings) on 4 vCPUs (AMD EPYC), summing to 1.9 min.", "r²SCAN single point, 2 runs (16 atoms, 128 k-points, spin-polarised, light settings): 17 to 21 s each on 16 vCPUs (AMD EPYC).", "r²SCAN relaxation (8 atoms, 256 k-points, 5 steps): 21 s on 4 vCPUs (AMD EPYC).", "r²SCAN single point with band energies (8 atoms, 392 k-points, bands at 154 k-points): 24 s on 4 vCPUs (AMD EPYC).", "Together these used 21 vCPU-minutes."]}}